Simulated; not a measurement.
{"formula": "TlAcMn2O6", "space_group": "Imm2", "property": "plasma frequency and Fermi velocity", "method": {"name": "r²SCAN+U (U = 1.7 eV on Mn)", "program": "The DFT code and BoltzTraP2 26.3.1", "known_error": "In our tests on 28 metals, its plasma frequencies missed the measured ones by 13% in the median and were mostly too high, most of all in the magnets Fe and FeSn, at 1.7 and 2.6 times the measured."}, "notes": ["BoltzTraP2 interpolated the bands from 677 irreducible k-points. The sums over the Fermi surface are at 300 K, without spin–orbit coupling. The plasma frequency is Drude's, unscreened. All electrons are taken to have one mean free path λ, which isn't calculated. Correlations that make electrons heavier are left out.", "These figures depend on the U, and this method can leave a real Mott insulator metallic.", "These are the figures of the magnetic order that is given, and can change much with that order.", "The remaining notes are on the crystal's structure and ground state.", "r²SCAN+U can choose the wrong magnetic order, or give one to a crystal that really has none."], "caution": "The crystal's structure or ground state is in some doubt; see the notes after the results.", "structure": {"cell": {"a": 5.572, "b": 7.816, "c": 5.512}, "sites": [["Tl", "2a", 0, 0, 0], ["Mn", "4d", 0, 0.2517, 0.4849], ["Ac", "2b", 0, 0.5, 0.9828], ["O", "2a", 0, 0, 0.5804], ["O", "2b", 0, 0.5, 0.4311], ["O", "8e", 0.2381, 0.2106, 0.2228]], "relaxed_in": "r²SCAN+U (U = 1.7 eV on Mn)", "starting_structure": "a calculated one from the Alexandria database"}, "values": {"plasma_frequency_eV": 3.24, "rms_fermi_velocity_1e5_m_per_s": 5.23, "resistivity_times_mean_free_path_1e-16_ohm_m2": 25.6, "lowest_plasma_frequency_eV": 2.86, "highest_plasma_frequency_eV": 3.49, "resistivity_times_mean_free_path_along_best_axis_1e-16_ohm_m2": 22.6, "resistivity_times_mean_free_path_along_worst_axis_1e-16_ohm_m2": 30.3, "spin_polarisation_of_current_percent": 71}, "ground_state": {"method": "r²SCAN+U", "program": "dft", "energy_above_hull_meV_per_atom": 55, "magnetic_order": "ferromagnetic", "kind_of_order_is_decided_in_this_method": false}, "notes_on_the_results": {"notes": ["The plasma frequency is 3.49 eV along a, 3.33 along c and 2.86 along b, with a root mean square of 3.24.", "The resistivity times λ is 22.6 × 10⁻¹⁶ Ω m² along a, 25.2 along c and 30.3 along b, with a harmonic mean of 25.6.", "The mean plasma frequency is 2.99 eV for the majority spin and 1.23 eV for the minority spin, which add in squares. In these sums the two spins have 0.12 and 0.06 states per eV and atom, with root-mean-square velocities of 5.84 and 3.56 × 10⁵ m/s. With one relaxation time, the current's spin polarisation is 71%, in favour of the majority spin.", "The remaining notes are on the crystal's structure and ground state.", "The crystal comes out as a metal with its U, which suits insulators: a U favours moments, and an order of charges or orbitals that would open a gap can be missed."]}, "run_times": {"this_property": ["r²SCAN+U single point with band energies, 5 runs (10 atoms, 9×9×9 k-mesh, spin-polarised): from 75 s (bands at 102 k-points) to 2.4 min (bands at 677 k-points) on 16 vCPUs (Intel Xeon), summing to 10 min.", "BoltzTraP2, band interpolation and Boltzmann transport, 3 runs (10 atoms, 4 bands): from 6 s (677 irreducible k-points) to 9 s (102 irreducible k-points) on 4 vCPUs (Intel Xeon), summing to 23 s.", "Together these used 2.7 vCPU-hours."]}}